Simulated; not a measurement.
{"formula": "Cu2CdSnTe3Se", "space_group": "Cm", "property": "Seebeck coefficient against doping and temperature", "of": {"carriers": "holes"}, "method": {"name": "Boltzmann equation at a constant relaxation time, on r²SCAN's bands with spin–orbit coupling and without rVV10", "program": "The DFT code and BoltzTraP2 26.3.1", "known_error": "In our tests on six undoped semimetals at 300 K, it had the wrong sign in four, and missed the measured coefficients by 9 to 177 μV/K. In later tests with the DFT code on ScAs and WSi₂, whose bands overlap by over 1 eV, it had the right signs, and missed their small coefficients by up to 7 μV/K. In our tests on 18 doped crystals with gaps under 1 eV in r²SCAN, it missed 76 measured coefficients by 24 μV/K in the median, and nine in ten by under 100."}, "notes": ["BoltzTraP2 interpolated the bands from 414 k-points that symmetry leaves distinct, and misses further points near the edges by about 2 meV.", "The undoped values hang on the gap, and the coefficient above all on the assumption that electrons and holes have the same relaxation time.", "Each mass is that of one parabolic band with as many holes and the same conductivity or Seebeck coefficient. Those are of the holes alone, and count the undoped crystal's own among them.", "The values without an axis are for grains of all orientations side by side. In so low a symmetry the axes are the conductivity's principal ones, which are found anew at each doping and temperature.", "While one sign of carrier conducts, the coefficient depends on how the relaxation time changes with energy, and not on its length. The second set of values has scattering in proportion to the density of states, which in doped crystals missed measurements by more, nearly always falling short, and sometimes had the wrong sign.", "Doping only moves the Fermi level in the static crystal's bands, which is crude at 10²¹ per cm³. Phonon drag and polarons are left out, and whether the crystal can be so doped or so heated isn't calculated.", "The remaining notes are on the crystal's structure and ground state.", "r²SCAN+rVV10 puts Cu's and Ag's filled d levels too high, so such a compound's gap is typically 0.6 to 1.1 eV too narrow, and can close.", "With spin–orbit coupling a gap in r²SCAN+rVV10 is usually too narrow, so it needn't be nearer the real one than the gap without."], "caution": "Some of these results are doubtful; see the notes after them.", "structure": {"cell": {"a": 8.645, "b": 8.661, "c": 7.406, "beta": 125.35}, "sites": [["Cu", "4b", 0, 0.2374, 0], ["Cd", "2a", 0.4826, 0, 0.478], ["Sn", "2a", 0.0055, 0, 0.483], ["Te", "2a", 0.6099, 0, 0.2022], ["Te", "4b", 0.1379, 0.2489, 0.7732], ["Se", "2a", 0.1045, 0, 0.2104]], "relaxed_in": "r²SCAN+rVV10", "starting_structure": "a calculated one from the Open Quantum Materials Database"}, "values": {"net_doping_per_cm3": [1e+18, 1e+19, 1e+20, 1e+21], "seebeck_coefficient_microvolt_per_K": {"300 K": [-29, 151, 105, 40], "600 K": [-49, 13, 166, 80], "900 K": [-43, -19, 152, 114]}, "seebeck_coefficient_with_scattering_by_density_of_states_microvolt_per_K": {"300 K": [-118, -50, 53, 8], "600 K": [-103, -103, 19, 17], "900 K": [-85, -87, -52, 25]}, "seebeck_coefficient_by_axis_microvolt_per_K": {"best conducting": {"300 K": [-8, 160, 100, 40], "600 K": [-41, 24, 163, 79], "900 K": [-40, -14, 156, 113]}, "second": {"300 K": [-11, 158, 106, 39], "600 K": [-28, 32, 166, 75], "900 K": [-19, 5, 155, 106]}, "third": {"300 K": [-79, 124, 113, 43], "600 K": [-80, -23, 170, 87], "900 K": [-72, -49, 141, 123]}}, "conductivity_over_relaxation_time_1e18_per_ohm_m_s": {"300 K": [0.49, 0.65, 4.5, 35], "600 K": [1.9, 1.8, 4.5, 35], "900 K": [4.0, 3.9, 5.1, 33]}, "conductivity_over_relaxation_time_by_axis_1e18_per_ohm_m_s": {"best conducting": {"300 K": [0.59, 0.84, 5.6, 42], "600 K": [2.2, 2.1, 5.5, 41], "900 K": [4.6, 4.5, 6.1, 39]}, "second": {"300 K": [0.47, 0.65, 4.7, 35], "600 K": [1.8, 1.7, 4.6, 34], "900 K": [3.7, 3.7, 5.1, 32]}, "third": {"300 K": [0.42, 0.45, 3.3, 29], "600 K": [1.7, 1.5, 3.4, 29], "900 K": [3.7, 3.5, 4.1, 28]}}, "undoped_seebeck_coefficient_microvolt_per_K": {"300 K": -58, "600 K": -55, "900 K": -46}, "undoped_seebeck_coefficient_with_scattering_by_density_of_states_microvolt_per_K": {"300 K": -119, "600 K": -103, "900 K": -84}, "undoped_seebeck_coefficient_by_axis_microvolt_per_K": {"best conducting": {"300 K": -40, "600 K": -48, "900 K": -42}, "second": {"300 K": -39, "600 K": -35, "900 K": -22}, "third": {"300 K": -102, "600 K": -85, "900 K": -74}}, "undoped_conductivity_over_relaxation_time_1e18_per_ohm_m_s": {"300 K": 0.51, "600 K": 1.9, "900 K": 4.0}, "undoped_conductivity_over_relaxation_time_by_axis_1e18_per_ohm_m_s": {"best conducting": {"300 K": 0.61, "600 K": 2.2, "900 K": 4.6}, "second": {"300 K": 0.49, "600 K": 1.8, "900 K": 3.7}, "third": {"300 K": 0.45, "600 K": 1.7, "900 K": 3.7}}, "undoped_carriers_of_each_sign_per_cm3": {"300 K": 2.8e+18, "600 K": 1.2e+19, "900 K": 3e+19}, "fermi_level_below_the_valence_band_top_eV": {"300 K": [-0.02, 0.01, 0.11, 0.36], "600 K": [-0.05, -0.03, 0.08, 0.34], "900 K": [-0.08, -0.06, 0.04, 0.32]}, "conductivity_mass_in_electron_masses": {"300 K": [0.54, 0.56, 0.62, 0.8], "600 K": [0.63, 0.63, 0.66, 0.81], "900 K": [0.69, 0.69, 0.71, 0.85]}, "seebeck_mass_in_electron_masses": {"300 K": [0.63, 0.67, 0.82, 1.3], "600 K": [0.83, 0.84, 0.91, 1.4], "900 K": [1.0, 1.0, 1.0, 1.4]}, "highest_power_factor_over_relaxation_time_1e10_W_per_m_K2_s": {"300 K": 5.7, "600 K": 22, "900 K": 43}, "doping_at_that_power_factor_per_cm3": {"300 K": 1e+21, "600 K": 1e+21, "900 K": 1e+21}, "seebeck_coefficient_at_that_power_factor_microvolt_per_K": {"300 K": 40, "600 K": 80, "900 K": 114}, "with_a_coefficient_of_at_least_100_microvolt_per_K": {"highest_power_factor_over_relaxation_time_1e10_W_per_m_K2_s": {"300 K": 5.0, "600 K": 19}, "doping_at_that_power_factor_per_cm3": {"300 K": 1e+20, "600 K": 5e+20}, "seebeck_coefficient_at_that_power_factor_microvolt_per_K": {"300 K": 101, "600 K": 101}}, "gap_of_these_bands_eV": 0.02}, "ground_state": {"method": "r²SCAN+rVV10", "program": "dft", "energy_above_hull_meV_per_atom": 25, "magnetic_order": "none"}, "notes_on_the_results": {"notes": ["The undoped crystal's own electrons and holes change the coefficient by 10 μV/K or more up to 10¹⁹ per cm³ at 300 K, up to 10²⁰ at 600 K and up to 10²⁰ at 900 K, and the second set's often at heavier doping and lower temperature too. Those values, of which some even have their sign reversed, hang on the gap, and on giving electrons and holes the same relaxation time. r²SCAN usually makes a gap too narrow. HSE06 gives these bands a gap of 0.51 eV.", "The bands have a gap of 0.02 eV, against a gap of 0.12 eV without spin–orbit coupling. A narrow gap or an overlap can change much with the method, and these results with it.", "Within 0.3 eV of their top, the valence bands have maxima at a point near k = (0, 0.06, 0) (one valley, with one spin), at Γ (one valley, with one spin, 0.03 eV lower) and at Γ (one valley, 0.09 eV lower). Here k is in the reciprocal axes of the conventional cell. Valleys with a barrier of under 15 meV between them count as one. Where the coupling parts the spins, a valley that is named for a point may lie beside it.", "The highest power factor is sought among the dopings of 10¹⁷ to 10²¹ per cm³ that give the coefficient the carriers' own sign, and leave the Fermi level within 0.5 eV of the gap. At 300, 600 and 900 K it is still rising at one of those limits. At 300 and 600 K its coefficient is under 100 μV/K in size, so the carriers' own conduction of heat would leave a poor thermoelectric."]}, "run_times": {"this_property": ["r²SCAN single point, 2 runs (8 atoms): 10 s (45 k-points) and 27 s (180 k-points) on 4 vCPUs.", "r²SCAN single point with band energies (8 atoms, 5×5×5 k-mesh, bands at 194 k-points): 20 s on 16 vCPUs (AMD EPYC).", "r²SCAN single point with band energies, 2 runs (8 atoms, 5×5×5 k-mesh): 19 s (bands at 9 k-points) and 22 s (bands at 10 k-points) on 4 vCPUs (AMD EPYC).", "r²SCAN+SOC single point with band energies, 4 runs (8 atoms, 75 k-points): from 27 s (bands at 23 k-points) to 2.2 min (bands at 232 k-points) on 16 vCPUs (AMD EPYC), summing to 4.8 min.", "BoltzTraP2, band interpolation and Boltzmann transport (8 atoms, 10 bands, 414 irreducible k-points): 22 s on 4 vCPUs (AMD EPYC).", "BoltzTraP2, band interpolation and search for valleys (8 atoms, 10 bands, 414 irreducible k-points): 18 s on 4 vCPUs (AMD EPYC).", "Together these used 90 vCPU-minutes."]}}